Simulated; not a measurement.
{"formula": "Mg3Pt4Ga4", "space_group": "Immm", "property": "optical response and colour of a metal", "method": {"name": "r²SCAN", "program": "dft", "known_error": "In our tests on 21 metals, its reflectance near 633 nm missed the measured one by 4 percentage points in the median, but by 19 to 28 in copper, TiN and AuAl₂, and in an earlier test by 38 in VN."}, "notes": ["The spectrum is that of independent particles, without local fields or spin–orbit coupling. The free electrons' damping isn't calculated, but taken as 0.1 eV. The transitions between bands are smeared by 0.1 eV, and their lifetimes, which would smooth peaks and dips, are left out.", "A reflectance is a flat surface's at normal incidence, and the colour is that of its mirror reflection in daylight. They and ε are means over polarisations. The film is free-standing and has that mean ε, and the sunlight is AM1.5G. The sphere is far smaller than the wavelength, and a value for a range is a mean over photon energy.", "The lowest plasmon is taken as the first energy at which ε₁ rises through zero with an ε₂ under 2, or under 5 if that zero is sharp. The strongest peak of energy loss can lie far higher. Over 8 eV ε₁ often grazes zero, so the plasmon can be many eV wide, and another zero could have counted. Its energy hasn't been tested against measurement."], "values": {"unscreened_plasma_energy_of_free_electrons_eV": 4.79, "least_unscreened_plasma_energy_over_polarisations_eV": 4.73, "polarisation_of_plasmon_and_onset": "none, as they are those of the mean ε", "lowest_plasmon_eV": 15.07, "interband_onset_eV": null, "reflectance_percent": {"450 nm": 55, "550 nm": 62, "633 nm": 68, "650 nm": 69}, "permittivity_at_633_nm": {"ε1": -12, "ε2": 14}, "interband_ε2": {"0.5 eV": 106, "0.75 eV": 58, "1 eV": 50, "1.25 eV": 34, "1.5 eV": 27, "2 eV": 14, "3 eV": 8.4, "5 eV": 7.0}, "plasmonic_quality_−ε1/ε2_at_633_nm": 0.85, "colour_CIELAB": {"L*": 83, "a*": 0, "b*": 7, "C*": 7}, "sunlight_absorbed_by_an_opaque_piece_percent": 31, "daylight_through_a_10_nm_film_percent": 30, "width_of_hyperbolic_range_eV": 0.0, "absorption_of_a_small_sphere_in_water_um2_per_um3": {"400 to 700 nm": 22, "700 to 1350 nm": 3.7}, "mean_interband_ε2_from_800_to_2500_nm": 50}, "structure": {"cell": {"a": 3.192, "b": 8.098, "c": 14.269}, "sites": [["Mg", "2a", 0, 0, 0], ["Mg", "4j", 0.5, 0, 0.3983], ["Pt", "4h", 0, 0.2182, 0.5], ["Pt", "4i", 0, 0, 0.2418], ["Ga", "8l", 0, 0.2921, 0.3305]], "relaxed_in": "r²SCAN", "starting_structure": "a calculated one from the Alexandria database"}, "ground_state": {"method": "r²SCAN", "program": "dft", "energy_above_hull_meV_per_atom": 70, "magnetic_order": "none"}, "notes_on_the_results": {"notes": ["The free electrons' plasma energy is 4.79 eV (4.9 along a, 4.8 along b and 4.7 along c). With the transitions between bands, the lowest plasmon lies at 15.07 eV, where the mean ε₁ rises through zero and ε₂, with the free electrons' part, is 1.2.", "The mean ε₂ of the transitions between bands is already over 1 at 0.3 eV, the lowest energy that is looked at, so no onset is given. A clear window, in which it stays under 1 just above the plasmon, is looked for only where the plasmon lies under 5 eV.", "At 633 nm, by axis, ε is −8.1 + 13i along a, −8.5 + 16i along b and −20 + 14i along c. Depending on the polarisation, it reflects 62% along a, 63% along b and 78% along c, a contrast of 16 points.", "The absorption of a small sphere of it in water has no strong, clear peak between 0.5 and 5 eV, but rises to 76 μm² per μm³ by 5 eV. The sphere's plasmon needs ε₁ near −3.5 and a small ε₂.", "From 3.51 eV to 3.98 eV, ε₁ is negative for one polarisation and positive for another, and that is the widest of several such stretches. But to count as hyperbolic it has to be larger in size than ε₂ in both, and no such range is 0.05 eV wide. Within that stretch it comes nearest at 3.68 eV, where ε is −1.2 + 7.6i along a, 1.4 + 8.8i along b and −5.3 + 10i along c."]}, "run_times": {"this_property": ["r²SCAN single point with independent-particle optics (11 atoms, 320 k-points, 160-point k-mesh for the optics, 155 bands, k·p interpolation between the k-points): 2.2 min on 4 vCPUs (AMD EPYC)."]}}